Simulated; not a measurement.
{"formula": "BaSr2AsN", "space_group": "P4/mmm", "property": "Seebeck coefficient against doping and temperature", "of": {"carriers": "holes"}, "method": {"name": "Boltzmann equation at a constant relaxation time, on HSE06's bands with spin–orbit coupling, as our own script fitted them to its levels and r²SCAN's", "program": "The DFT code and BoltzTraP2 26.3.1", "known_error": "In our tests on five undoped semimetals at 300 K, it had the wrong sign in two, and missed the measured coefficients by 8 to 79 μV/K, while it gave another, Fe₂VAl, a false gap of about 1 eV. In later tests with the DFT code on ScAs and WSi₂, whose bands overlap by over 1 eV, it had the right signs, and missed their small coefficients by up to 7 μV/K. In our tests on 16 doped crystals with gaps under 1 eV in r²SCAN, it missed 66 measured coefficients by 20 μV/K in the median, and nine in ten by under 70."}, "notes": ["BoltzTraP2 interpolated the bands from 180 k-points that symmetry leaves distinct, and misses further points near the edges by about 1 meV.", "The undoped values hang on the gap, and the coefficient above all on the assumption that electrons and holes have the same relaxation time. At 300 K they hold only for a perfect crystal, since a real one's defects can outnumber so few carriers.", "Each mass is that of one parabolic band with as many holes and the same conductivity or Seebeck coefficient. Those are of the holes alone, and count the undoped crystal's own among them.", "The values without an axis are for grains of all orientations side by side.", "While one sign of carrier conducts, the coefficient depends on how the relaxation time changes with energy, and not on its length. The second set of values has scattering in proportion to the density of states, which in doped crystals missed measurements by more, nearly always falling short, and sometimes had the wrong sign.", "Doping only moves the Fermi level in the static crystal's bands, which is crude at 10²¹ per cm³. Phonon drag and polarons are left out, and whether the crystal can be so doped or so heated isn't calculated."], "caution": "Some of these results are doubtful; see the notes after them.", "values": {"net_doping_per_cm3": [1e+18, 1e+19, 1e+20, 1e+21], "seebeck_coefficient_microvolt_per_K": {"300 K": [414, 226, 90, 46], "600 K": [473, 340, 174, 83], "900 K": [-8, 362, 242, 114]}, "seebeck_coefficient_with_scattering_by_density_of_states_microvolt_per_K": {"300 K": [343, 160, 38, 18], "600 K": [286, 250, 89, 33], "900 K": [-211, 174, 138, 54]}, "seebeck_coefficient_by_axis_microvolt_per_K": {"a": {"300 K": [405, 216, 76, 24], "600 K": [415, 313, 143, 60], "900 K": [-231, 262, 202, 103]}, "c": {"300 K": [416, 229, 94, 48], "600 K": [488, 346, 181, 86], "900 K": [85, 385, 250, 115]}}, "conductivity_over_relaxation_time_1e18_per_ohm_m_s": {"300 K": [0.071, 0.68, 5.8, 43], "600 K": [0.064, 0.59, 5.4, 43], "900 K": [0.27, 0.57, 5.0, 42]}, "conductivity_over_relaxation_time_by_axis_1e18_per_ohm_m_s": {"a": {"300 K": [0.025, 0.24, 1.8, 7.0], "600 K": [0.021, 0.18, 1.5, 7.0], "900 K": [0.12, 0.16, 1.2, 7.1]}, "c": {"300 K": [0.16, 1.6, 14, 120], "600 K": [0.15, 1.4, 13, 110], "900 K": [0.57, 1.4, 13, 110]}}, "undoped_seebeck_coefficient_microvolt_per_K": {"300 K": -348, "600 K": -182, "900 K": -121}, "undoped_seebeck_coefficient_with_scattering_by_density_of_states_microvolt_per_K": {"300 K": -696, "600 K": -361, "900 K": -250}, "undoped_seebeck_coefficient_by_axis_microvolt_per_K": {"a": {"300 K": -390, "600 K": -332, "900 K": -308}, "c": {"300 K": -335, "600 K": -121, "900 K": -31}}, "undoped_conductivity_over_relaxation_time_1e18_per_ohm_m_s": {"300 K": 8.2e-05, "600 K": 0.029, "900 K": 0.28}, "undoped_conductivity_over_relaxation_time_by_axis_1e18_per_ohm_m_s": {"a": {"300 K": 3.1e-05, "600 K": 0.013, "900 K": 0.14}, "c": {"300 K": 0.00019, "600 K": 0.062, "900 K": 0.57}}, "undoped_carriers_of_each_sign_per_cm3": {"300 K": 340000000000000.0, "600 K": 1.5e+17, "900 K": 1.8e+18}, "fermi_level_below_the_valence_band_top_eV": {"300 K": [-0.06, 0.01, 0.12, 0.36], "600 K": [-0.18, -0.06, 0.09, 0.35], "900 K": [-0.27, -0.15, 0.04, 0.33]}, "conductivity_mass_in_electron_masses": {"300 K": [0.4, 0.41, 0.49, 0.65], "600 K": [0.47, 0.48, 0.52, 0.66], "900 K": [0.53, 0.54, 0.56, 0.67]}, "seebeck_mass_in_electron_masses": {"300 K": [0.54, 0.56, 0.69, 1.5], "600 K": [0.69, 0.7, 0.82, 1.5], "900 K": [0.88, 0.89, 0.98, 1.4]}, "highest_power_factor_over_relaxation_time_1e10_W_per_m_K2_s": {"300 K": 9.1, "600 K": 30, "900 K": 54}, "doping_at_that_power_factor_per_cm3": {"300 K": 1e+21, "600 K": 1e+21, "900 K": 1e+21}, "seebeck_coefficient_at_that_power_factor_microvolt_per_K": {"300 K": 46, "600 K": 83, "900 K": 114}, "with_a_coefficient_of_at_least_100_microvolt_per_K": {"highest_power_factor_over_relaxation_time_1e10_W_per_m_K2_s": {"300 K": 4.6, "600 K": 27}, "doping_at_that_power_factor_per_cm3": {"300 K": 8e+19, "600 K": 6e+20}, "seebeck_coefficient_at_that_power_factor_microvolt_per_K": {"300 K": 101, "600 K": 101}}, "gap_of_these_bands_eV": 0.5}, "structure": {"cell": {"a": 5.103, "c": 5.347}, "sites": [["Ba", "1a", 0, 0, 0], ["Sr", "2e", 0, 0.5, 0.5], ["As", "1c", 0.5, 0.5, 0], ["N", "1b", 0, 0, 0.5]], "relaxed_in": "r²SCAN+rVV10", "starting_structure": "a calculated one from the Alexandria database"}, "ground_state": {"method": "r²SCAN+rVV10", "program": "dft", "energy_above_hull_meV_per_atom": 70, "magnetic_order": "none"}, "notes_on_the_results": {"notes": ["The bands are r²SCAN's, corrected by a fit to HSE06's own levels at 80 k-points. Near the edges the fit misses a point that is left out of it by about 12 meV, on average.", "The bands have a gap of 0.50 eV, against a gap of 0.07 eV in r²SCAN with spin–orbit coupling.", "Within 0.3 eV of their top, the valence bands have maxima at Γ (one valley).", "If the real crystal has a gap, even HSE06 may leave it too narrow or closed, since the structure was relaxed without one, which can move the bonds that set it.", "The undoped crystal's own electrons and holes change the coefficient by 10 μV/K or more up to 10¹⁸ per cm³ at 600 K and up to 10¹⁹ at 900 K, and the second set's often at heavier doping and lower temperature too. Those values, of which some even have their sign reversed, hang on the gap, and on giving electrons and holes the same relaxation time.", "The highest power factor is sought among the dopings of 10¹⁷ to 10²¹ per cm³ that give the coefficient the carriers' own sign, and leave the Fermi level within 0.5 eV of the gap. At 300, 600 and 900 K it is still rising at one of those limits. At 300 and 600 K its coefficient is under 100 μV/K in size, so the carriers' own conduction of heat would leave a poor thermoelectric.", "The remaining notes are on the crystal's structure and ground state.", "The ground state's bands, in r²SCAN+rVV10, touch or overlap only slightly, and that functional can close a real gap."]}, "run_times": {"this_property": ["r²SCAN single point, 2 runs (5 atoms): 5 s (5×5×5 k-mesh) and 11 s (588 k-points) on 4 vCPUs (AMD EPYC).", "r²SCAN single point with band energies, 2 runs (5 atoms, 320 k-points): 8 s (bands at 3 k-points) and 13 s (bands at 165 k-points) on 4 vCPUs (AMD EPYC).", "r²SCAN+SOC single point with band energies, 6 runs (5 atoms, 360 k-points): from 6 s (bands at 32 k-points) to 17 s (bands at 88 k-points) on 16 vCPUs (Intel Xeon), summing to 59 s.", "Gaussian-process model of a hybrid's correction to the bands, 4 runs: 1 to 2 s each on 4 vCPUs (AMD EPYC), summing to 6 s.", "HSE06+SOC single point with band energies, 3 runs (5 atoms, 54 k-points, light settings): from 34 s (bands at 20 k-points) to 74 s (bands at 28 k-points) on 16 vCPUs (Intel Xeon), summing to 2.8 min.", "BoltzTraP2, band interpolation and Boltzmann transport (5 atoms, 10 bands, 180 irreducible k-points): 8 s on 4 vCPUs (AMD EPYC).", "BoltzTraP2, band interpolation and search for valleys (5 atoms, 10 bands, 180 irreducible k-points): 7 s on 4 vCPUs (AMD EPYC).", "Together these used 64 vCPU-minutes."]}}